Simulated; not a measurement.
{"formula": "Ba5Ga2Al3Sn", "space_group": "P-6m2", "property": "surface energy and work function", "of": {"face": "(1 0 -1 0)", "terminations": ["2 Ba, with 2 Al at 0.82 Å beneath it as cut", "Al, with Ba2Sn at 0.08 Å beneath it as cut"]}, "method": {"name": "r²SCAN on a slab", "program": "dft", "known_error": "In our r²SCAN tests, work functions were 0.2 eV too low on average and up to 0.7 (37 faces of 16 crystals), and five elements' mean surface energies within 21% of measurement; compounds' are untested."}, "notes": ["The surface stress is rough: in our test on one face of a metal, it went from 0.8 to 1.9 N/m with the mesh and the thickness.", "The slab's two sides differ, so its energy and stress are their means, and any pair of numbers is in the order of the terminations.", "The slab is bare and stoichiometric. A learned potential (PET-OMat) chose its cut and starting positions, from which r²SCAN relaxed it, with its middle held. A reconstruction may have been missed, and no other thickness was tried.", "The values leave out spin–orbit coupling."], "structure": {"cell": {"a": 5.99, "c": 11.192}, "sites": [["Ba", "1a", 0, 0, 0], ["Ba", "2h", "1/3", "2/3", 0.3261], ["Ba", "2i", "2/3", "1/3", 0.2014], ["Ga", "2g", 0, 0, 0.3227], ["Al", "3k", 0.8257, 0.1743, 0.5], ["Sn", "1c", "1/3", "2/3", 0]], "relaxed_in": "r²SCAN", "starting_structure": "a calculated one from the Open Quantum Materials Database", "slab": {"atoms": 22, "thickness_A": 10.4, "surface_cell": {"a": 5.99, "b": 11.19, "gamma": 90.0}}}, "values": {"mean_surface_energy_J_per_m2": 0.67, "work_function_eV": [2.47, 2.71], "mean_tensile_surface_stress_averaged_over_directions_N_per_m": 0.5, "outer_atoms_move_out_from_slab_middle_A": [{"Ba": -0.01}, {"Al": -0.29}]}, "ground_state": {"method": "r²SCAN", "program": "dft", "energy_above_hull_meV_per_atom": 0, "magnetic_order": "none"}, "notes_on_the_results": {"notes": ["The cut breaks 9.0 Ba–Al (3.57 to 3.73 Å), 9.0 Ba–Ba (3.73 to 4.13 Å), 7.5 Ba–Sn (3.46 to 4.13 Å), 6.0 Ba–Ga (3.46 to 3.71 Å) and 3.0 Al–Al (2.86 Å) bonds per nm², for the two new faces together.", "Another cut of this face gives 0.66 J/m², as the mean of its two sides."]}, "run_times": {"this_property": ["The learned potential PET-OMat, first guess at the structure, which DFT may not use (11 atoms): 12 s on 4 vCPUs (AMD EPYC).", "The learned potential PET-OMat, screening and relaxations of candidate slabs, 3 runs (at most 112 atoms): from 72 s (1 face) to 5.3 min (12 faces) on 16 vCPUs (AMD EPYC), summing to 7.8 min.", "r²SCAN relaxation in a fixed cell, 6 runs (cell with vacuum): from 10 s (11 atoms, 49 k-points, 5 steps) to 1.9 min (33 atoms, 21 k-points, 6 steps) on 16 vCPUs (Intel Xeon), summing to 6.8 min.", "r²SCAN single point (11 atoms, 100 k-points, cell with vacuum): 35 s on 4 vCPUs (Intel Xeon).", "r²SCAN single point, 9 runs: from 18 s (11 atoms, 600 k-points) to 2.5 min (33 atoms, 50 k-points, cell with vacuum) on 16 vCPUs (Intel Xeon), summing to 11 min.", "Together these used 7.0 vCPU-hours.", "These runs were for 6 cuts of its faces together."]}}